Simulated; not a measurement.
{"formula": "Sr2Si2O5(OH)2·H2O", "space_group": "Fdd2", "property": "lattice thermal conductivity", "of": {"temperature_K": 300}, "method": {"name": "the phonons' Boltzmann equation with three-phonon, four-phonon and isotope scattering, and wave-like tunnelling between branches, on forces from r²SCAN", "program": "The DFT code, and phono3py 4.13, with our own scripts for the force constants, the four-phonon rates and the isotopes' scattering", "known_error": "In our test of r²SCAN near 300 K on 44 crystals that are bonded in three dimensions, it lay typically 13% above single crystals' measured values and 50% above polycrystals', and one in ten was off by a factor of 2. None of those was a metal or a magnet, or held hydrogen. Our first tests had four-phonon rates from the quartic constants alone. With this record's method, on r²SCAN's or r²SCAN+rVV10's forces from the DFT code, 68 crystals' conductivities near 300 K lay a median of 12% above their measured values, and missed them by a factor of 1.3 on average. Most of those have no molecular ion."}, "notes": ["The crystal is taken as perfectly ordered, and any mixing of its elements on one kind of site, as in a solid solution, would usually lower the conductivity, and greatly if their masses differ widely.", "The conductivity is a mean over directions, for the perfect lattice as it is at 0 K, whether or not that survives to this temperature.", "The force constants were fitted to the forces in 70 randomly displaced supercells, with Born charges found by perturbation theory with r²SCAN.", "The strongest bonds set the cubic forces' share, which says little of a loosely held atom.", "The carriers' medians are weighted by the heat that each mode carries, and that of the free path needn't be the product of the other two. These medians follow whichever modes still carry the heat, so more scattering can raise them.", "Branches are counted from the lowest at each wavevector.", "The phonons' mesh has 180 wavevectors, and a listed mode's share of the heat is that of all its equivalent wavevectors together. The modes nearest Γ also stand for the longer waves that the mesh misses, so their shares, and those of the lowest frequencies, depend on the mesh. The four-phonon rates are sampled at random, so the lifetime and share of a mode that is scattered mostly that way can be far off.", "Tunnelling between branches is in the conductivity, and is left out of the shares of the heat and of the medians.", "Hydrogen's zero-point motion is large, and its effect on the force constants is left out. In our test, r²SCAN gave LiH 1.5 times its measured conductivity, and NaH 3 times a pressed pellet's.", "Wavevectors q are in the reciprocal axes of the conventional cell.", "The remaining notes are on the crystal's structure and ground state.", "The gap in r²SCAN is typically 20 to 30% too narrow, by our tests."], "structure": {"cell": {"a": 11.617, "b": 20.49, "c": 6.151}, "sites": [["Sr", "16b", 0.0833, 0.1761, 0], ["H", "16b", 0.0144, 0.3236, 0.9739], ["H", "16b", 0.0433, 0.0291, 0.0808], ["Si", "16b", 0.0826, 0.0658, 0.4941], ["O", "8a", 0, 0, 0.5068], ["O", "8a", 0, 0, 0.9808], ["O", "16b", 0.0253, 0.1228, 0.6369], ["O", "16b", 0.0442, 0.2916, 0.8597], ["O", "16b", 0.1123, 0.0834, 0.2473]], "relaxed_in": "r²SCAN", "starting_structure": "a guess, made by putting other elements into another crystal's structure, and relaxing or resizing it with learned potentials"}, "values": {"conductivity_W_per_m_K": 1.7, "conductivity_by_axis_W_per_m_K": {"a": 1.8, "b": 1.4, "c": 1.8}, "isotopically_pure_conductivity_W_per_m_K": 1.7, "conductivity_in_100_nm_grains_W_per_m_K": 1.5, "conductivity_by_axis_within_one_100_nm_grain_W_per_m_K": {"a": 1.6, "b": 1.2, "c": 1.6}, "frequency_below_which_heat_is_carried_in_100_nm_grains_cm-1": {"50%": 62, "90%": 193}, "percent_of_heat_by_the_lowest_three_branches_in_100_nm_grains": 69, "lattice_thermal_diffusivity_mm2_per_s": 0.8, "isochoric_heat_capacity_MJ_per_m3_K": 2.09, "heat_carriers": {"median_free_path_nm": null, "median_speed_km_per_s": 2.6, "median_lifetime_ps": null, "percent_of_heat_capacity_that_carries_half_the_heat": null}, "frequency_below_which_heat_is_carried_cm-1": {"50%": 58, "90%": 155}, "percent_of_heat_by_frequency_cm-1": {"0 to 50": 42, "50 to 100": 40, "100 to 150": 7, "150 to 200": 3, "200 to 250": 2, "250 to 300": 1, "300 to 350": 1, "over 350": 5}, "percent_of_heat_by_branch": {"1": 28, "2": 25, "3": 20, "4": 4, "5": 5, "6": 2, "7 to 96": 17}, "modes_that_carry_the_most_heat": [{"branch": 1, "at": "q = (0, 1/3, 1/5)", "equivalent_wavevectors": 4, "frequency_cm-1": 36, "speed_km_per_s": 3.3, "lifetime_ps": null, "percent_of_heat": null}, {"branch": 3, "at": "q = (0, 1/3, 0)", "equivalent_wavevectors": 2, "frequency_cm-1": 32, "speed_km_per_s": 5.6, "lifetime_ps": null, "percent_of_heat": null}, {"branch": 2, "at": "q = (0, 1/3, 0)", "equivalent_wavevectors": 2, "frequency_cm-1": 19, "speed_km_per_s": 3.5, "lifetime_ps": null, "percent_of_heat": null}, {"branch": 3, "at": "q = (0, 1/3, 1/5)", "equivalent_wavevectors": 4, "frequency_cm-1": 70, "speed_km_per_s": 4.7, "lifetime_ps": null, "percent_of_heat": null}, {"branch": 1, "at": "q = (1/3, 1/3, 1/5)", "equivalent_wavevectors": 8, "frequency_cm-1": 44, "speed_km_per_s": 2.6, "lifetime_ps": null, "percent_of_heat": null}, {"branch": 1, "at": "q = (1/3, 0, 0)", "equivalent_wavevectors": 2, "frequency_cm-1": 32, "speed_km_per_s": 3.1, "lifetime_ps": null, "percent_of_heat": null}, {"branch": 2, "at": "q = (1/3, 1/3, 0)", "equivalent_wavevectors": 4, "frequency_cm-1": 38, "speed_km_per_s": 3.2, "lifetime_ps": null, "percent_of_heat": null}, {"branch": 3, "at": "q = (0, 0, 1/5)", "equivalent_wavevectors": 2, "frequency_cm-1": 62, "speed_km_per_s": 5.2, "lifetime_ps": null, "percent_of_heat": null}], "heat_capacity_weighted_anharmonic_linewidth_percent_of_frequency": 2.9, "cubic_forces_at_classical_thermal_displacements_percent_of_harmonic": 17, "four_phonon_percent_of_heat_carrying_phonons_scattering": 22, "tunnelling_percent_of_conductivity": 27}, "ground_state": {"method": "r²SCAN", "program": "dft", "energy_above_hull_meV_per_atom": 0, "magnetic_order": "none"}, "notes_on_the_results": {"notes": ["The isotopes' scattering is by Tamura's formula, with each atom's density of modes from our own sum over 10,416 wavevectors, in place of phono3py's widths.", "The four-phonon rates are our own sum of the golden rule. Beside the quartic constants, their amplitude has the cubic ones in second order, which cancel much of the quartic term where stiff bonds swing.", "Resonances, which the three-phonon rates already count, are subtracted from the four-phonon ones, and a rate that then falls below zero is set to zero.", "The conductivity along a and b may not be converged, since the mesh of phonons has no more wavevectors along a and b than the coarser one that checks it.", "In a piezoelectric crystal single modes' lifetimes are sensitive to the dynamical quadrupoles, which are left out. So the listed modes have no lifetimes or shares of the heat, and only the speed is given for the carriers.", "The conductivity would be 23% higher without four-phonon scattering, and 2% higher in the relaxation-time approximation.", "Our own correction for the longest sound waves, which phono3py's mesh samples poorly, gives 11% of the conductivity.", "The grains' walls are taken to scatter every phonon. The conductivity in grains includes 0.46 W/(m K) of tunnelling, which was calculated again with the walls' scattering added to the modes' widths. The values by axis within one grain include tunnelling.", "Tunnelling isn't calculated again for the mean values without four-phonon scattering and with one isotope of each element, but is held at 0.45 W/(m K).", "By the fitted force constants, the lowest optical mode at Γ is 76 cm⁻¹, moving the atoms mostly along c, with 65% of its kinetic energy on Sr and 25% on O; and the lowest mode of the waves that double the cell, at the zone-boundary point q = (0, 1, 0), is 51 cm⁻¹, with 56% of its kinetic energy on Sr, 31% on O and 12% on Si. A mode can be low because its atoms are heavy, so these shares needn't show which atom is held most loosely.", "A separate calculation of its harmonic spectrum, by frozen waves, found no imaginary mode at its own wavevectors."]}, "run_times": {"this_property": ["Drawing of randomly displaced supercells: 3 s on 4 vCPUs (AMD EPYC).", "r²SCAN single point, 68 runs: from 5 s (128 atoms, 2 k-points) to 82 s (160 atoms, 6 k-points) on 16 vCPUs, summing to 20 min.", "r²SCAN single point, 6 runs: from 8 s to 22 s (both of those: 128 atoms, 1 k-point) on 4 vCPUs, summing to 1.7 min.", "r²SCAN DFPT permittivity and Born charges with their ground state (32 atoms, 32 k-points, further k-points of its own for the field's response): 28 s on 16 vCPUs (Intel Xeon).", "phono3py and our own script, phonon Boltzmann transport with three-phonon scattering and randomly sampled four-phonon processes, after a fit of force constants to given forces (32 atoms, 180 three-phonon q-points): 34 min on 16 vCPUs (Intel Xeon).", "Together these used 15 vCPU-hours."]}}